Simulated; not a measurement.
{"formula": "Cu2Ga3Al", "space_group": "P-4m2", "property": "optical response and colour of a metal", "method": {"name": "r²SCAN", "program": "dft", "known_error": "In our tests on 21 metals, its reflectance near 633 nm missed the measured one by 4 percentage points in the median, but by 19 to 28 in copper, TiN and AuAl₂, and in an earlier test by 38 in VN."}, "notes": ["The spectrum is that of independent particles, without local fields or spin–orbit coupling. The free electrons' damping isn't calculated, but taken as 0.1 eV. The transitions between bands are smeared by 0.1 eV, and their lifetimes, which would smooth peaks and dips, are left out.", "A reflectance is a flat surface's at normal incidence, and the colour is that of its mirror reflection in daylight. They and ε are means over polarisations. The film is free-standing and has that mean ε, and the sunlight is AM1.5G. The sphere is far smaller than the wavelength, and a value for a range is a mean over photon energy. The dip is the lowest clear local minimum from 390 to 750 nm, and its place is only rough.", "r²SCAN puts the filled d bands of Cu too high, so any transitions from them begin too low, in a true metal by some tenths of an eV.", "The lowest plasmon is taken as the first energy at which ε₁ rises through zero with an ε₂ under 2, or under 5 if that zero is sharp. The strongest peak of energy loss can lie far higher. Over 8 eV ε₁ often grazes zero, so the plasmon can be many eV wide, and another zero could have counted. Its energy hasn't been tested against measurement."], "structure": {"cell": {"a": 4.058, "c": 5.723}, "sites": [["Cu", "2g", 0, 0.5, 0.2514], ["Ga", "1a", 0, 0, 0], ["Ga", "1b", 0.5, 0.5, 0], ["Ga", "1c", 0.5, 0.5, 0.5], ["Al", "1d", 0, 0, 0.5]], "relaxed_in": "r²SCAN", "starting_structure": "a calculated one from the Open Quantum Materials Database"}, "values": {"unscreened_plasma_energy_of_free_electrons_eV": 8.34, "least_unscreened_plasma_energy_over_polarisations_eV": 8.12, "polarisation_of_plasmon_and_onset": "none, as they are those of the mean ε", "lowest_plasmon_eV": 14.76, "interband_onset_eV": null, "reflectance_percent": {"450 nm": 71, "550 nm": 62, "633 nm": 47, "650 nm": 50}, "permittivity_at_633_nm": {"ε1": 0.52, "ε2": 14}, "dip_in_reflectance": {"wavelength_nm": 620, "reflectance_percent": 47}, "interband_ε2": {"0.5 eV": 81, "0.75 eV": 34, "1 eV": 16, "1.25 eV": 12, "1.5 eV": 9.9, "2 eV": 14, "3 eV": 17, "5 eV": 5.6}, "colour_CIELAB": {"L*": 82, "a*": -7, "b*": -11, "C*": 13}, "sunlight_absorbed_by_an_opaque_piece_percent": 24, "daylight_through_a_10_nm_film_percent": 16, "width_of_hyperbolic_range_eV": 0.0, "absorption_of_a_small_sphere_in_water_um2_per_um3": {"400 to 700 nm": 10, "700 to 1350 nm": 3.5}, "mean_interband_ε2_from_800_to_2500_nm": 25}, "ground_state": {"method": "r²SCAN", "program": "dft", "energy_above_hull_meV_per_atom": 5, "magnetic_order": "none"}, "notes_on_the_results": {"notes": ["The free electrons' plasma energy is 8.34 eV (8.4 across c and 8.1 along c). The mean ε₁ first rises through zero at 1.95 eV, but with an ε₂ of 14 that is too damped to count as a plasmon. The lowest zero that is sharp, or has little loss, is the plasmon at 14.76 eV.", "Up to 8 eV, the mean ε₂ of the transitions between bands has a local peak of 34 at 2.4 eV. It is already over 1 at 0.3 eV, the lowest energy that is looked at, so no onset is given. A clear window, in which it stays under 1 just above the plasmon, is looked for only where the plasmon lies under 5 eV.", "At 633 nm, by axis, ε is −0.22 + 14i across c and 2.0 + 14i along c.", "Between 0.5 and 5 eV, a small sphere of it in water absorbs with its most prominent peak at 1.87 eV, where its cross-section for each volume is 16 μm² per μm³ and ε is −4.6 + 12i for the polarisation that absorbs most. By 5 eV that cross-section has risen further, to 93. The sphere's plasmon needs ε₁ near −3.5 and a small ε₂.", "From 2.22 eV to 2.29 eV, ε₁ is negative for one polarisation and positive for another. But to count as hyperbolic it has to be larger in size than ε₂ in both, and no such range is 0.05 eV wide. Within that stretch it comes nearest at 2.25 eV, where ε is 2.9 + 33i across c and −4.0 + 37i along c."]}, "run_times": {"this_property": ["r²SCAN single point with independent-particle optics (6 atoms, 640 k-points, 320-point k-mesh for the optics, 71 bands, k·p interpolation between the k-points): 54 s on 4 vCPUs (AMD EPYC)."]}}